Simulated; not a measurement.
{"formula": "HgCr2(P2O7)2", "space_group": "P-1", "property": "magnetic ground state among collinear orders", "method": {"name": "r²SCAN+U (U = 1 eV on Cr)", "program": "dft", "known_error": "On oxides and halides with a U in our tests, it told rightly whether a magnet has a net moment or is an antiferromagnet in 158 of 184, missed measured ordered moments by 0.3 μB on average, and gave an order to 10 of 11 that really have none. Its competing phases and elements may have used any of our builds. Put on one zero, their energies agreed within 0.13 meV per atom in nine of ten, but about one magnetic run in fifty ended in another state."}, "notes": ["The moments are spins alone, and a site's is that within a sphere whose radius is about 0.4 of its atom's shortest bond.", "A label such as Cr1 counts that element's sites, in the structure's order.", "The values with spin–orbit coupling rest on a further run, with no atom moved and the spins started along c. All the others leave it out.", "In our tests on oxides, the gap in r²SCAN with a U missed measured ones by 0.5 eV on average, and was about as often too wide as too narrow."], "caution": "Some of these results are doubtful; see the notes after them.", "values": {"magnetic_order": "antiferromagnetic", "kind_of_order_is_decided_in_this_method": true, "net_moment_μB_per_formula_unit": 0.0, "site_moments_μB": {"Cr1": [2.41, -2.41], "Cr2": [2.39, -2.39]}, "with_spin_orbit": {"sizes_of_spin_moments_μB": {"Cr": 2.4}}, "without_it_on_the_same_k_points": {"sizes_of_spin_moments_μB": {"Cr": 2.4}}, "list_of_orders": [{"order": "the ground state's order (spins opposed in none of the Cr1–Cr1 pairs at 4.82 Å, all of the Cr1–Cr2 pairs at 5.19 Å and none at 5.55 Å)", "energy_meV_per_magnetic_atom": -1.0}, {"order": "spins opposed in all of the Cr1–Cr1 pairs at 4.82 Å, all of the Cr1–Cr2 pairs at 5.19 Å and none at 5.55 Å", "energy_meV_per_magnetic_atom": -0.5}, {"order": "parallel spins", "energy_meV_per_magnetic_atom": 0}]}, "structure": {"cell": {"a": 4.818, "b": 6.854, "c": 7.948, "alpha": 91.81, "beta": 93.12, "gamma": 105.8}, "sites": [["Hg", "1a", 0, 0, 0], ["Cr", "1b", 0, 0, 0.5], ["Cr", "1e", 0.5, 0.5, 0], ["P", "2i", 0.0257, 0.6349, 0.755], ["P", "2i", 0.3836, 0.762, 0.3054], ["O", "2i", 0.1201, 0.8185, 0.6544], ["O", "2i", 0.1384, 0.3112, 0.0896], ["O", "2i", 0.1747, 0.894, 0.306], ["O", "2i", 0.2093, 0.5348, 0.3519], ["O", "2i", 0.2693, 0.5507, 0.8104], ["O", "2i", 0.3733, 0.1905, 0.5618], ["O", "2i", 0.466, 0.7458, 0.1221]], "relaxed_in": "r²SCAN+U (U = 1 eV on Cr)", "starting_structure": "a guess, made by putting other elements into another crystal's structure, and relaxing or resizing it with learned potentials"}, "ground_state": {"method": "r²SCAN+U", "program": "dft", "energy_above_hull_meV_per_atom": 0}, "notes_on_the_results": {"notes": ["By their coarse meshes of k-points, the list's energies can be several meV off.", "Spins are parallel out to 4.82 Å, and opposed in all of the Cr1–Cr2 pairs at 5.19 Å and in none at 5.55 Å. The spins form alternating (011) layers, 5.0 Å apart.", "This is the lowest state found from 13 collinear starts. The list's distances and energies, per Cr, are from rougher runs with fewer k-points, on the structure relaxed from parallel spins. With the full k-points, and relaxed only where that promised a gain, this state lies 1.0 meV per Cr below parallel spins. Relaxing this order promised next to no gain, so its structure is the one to which the parallel start relaxed. The list leaves out further states, from +0.1 up."]}}